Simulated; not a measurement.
{"formula": "LiVMoO6", "space_group": "Cm", "property": "Bader charges", "method": {"name": "r²SCAN, with Bader's analysis of the density", "program": "our DFT code", "known_error": "In our tests on over 100 crystals, our DFT code's and VASP's mean charges of an element differed by 0.01 e in the median, and by about 0.3 e at most, in perchlorates, where our DFT code's match a calculation with all the electrons."}, "notes": ["Sites are numbered by element in the order of the structure's list, and are given only where an element's atoms differ by 0.05 e or more.", "A Bader charge is not an oxidation state: in a salt it's usually smaller, and in an alloy it also counts how the atoms share the space.", "Our own script averages the atoms' charges, and gives any maximum of the density on a bond between two like atoms of a non-metal or metalloid to those atoms.", "The remaining notes are on the crystal's structure and ground state.", "In a chromate or an alkali metal's vanadate, the gap in r²SCAN can be too wide, as four were by 15 to 23% in our tests."], "structure": {"cell": {"a": 9.334, "b": 3.628, "c": 6.659, "beta": 111.86}, "sites": [["Li", "2a", 0, 0, 0], ["V", "2a", 0.2105, 0, 0.6869], ["Mo", "2a", 0.8356, 0, 0.3796], ["O", "2a", 0.0456, 0, 0.7294], ["O", "2a", 0.3325, 0, 0.4698], ["O", "2a", 0.3503, 0, 0.9207], ["O", "2a", 0.6821, 0, 0.1404], ["O", "2a", 0.7175, 0, 0.5991], ["O", "2a", 0.9951, 0, 0.306]], "relaxed_in": "r²SCAN", "starting_structure": "a calculated one from the Materials Project"}, "values": {"mean_charges_e": {"Li": 0.93, "V": 2.29, "Mo": 2.82, "O": -1.01}, "charges_of_unlike_sites_e": {"O1": -1.0, "O2": -1.13, "O3": -0.91, "O4": -0.88, "O5": -1.16, "O6": -0.96}, "mean_basin_volumes_Å3": {"Li": 3.5, "V": 6.8, "Mo": 9.1, "O": 14.2}}, "ground_state": {"method": "r²SCAN", "program": "our DFT code", "energy_above_hull_meV_per_atom": 11, "magnetic_order": "none"}, "run_times": {"this_property": ["Our DFT code, r²SCAN single point with Bader charges (9 atoms, 400 k-points): 42 s on 4 vCPUs (Intel Xeon)."]}}